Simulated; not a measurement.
{"formula": "C9H9F3N2O3S", "space_group": "P2_1", "property": "orbital make-up of the electronic states", "method": {"name": "r²SCAN+rVV10, with Löwdin's projections of the states", "program": "our DFT code", "known_error": "In our tests on 61 crystals, our DFT code and VASP agreed within 0.05 eV on a centre and 1 point on a share nine times in ten, but another choice of orbitals often changes a share by 10 to 60% of itself, and typically moves a centre by 0.1 eV, or by 0.3 for an early metal's d and 0.7 for a metal's p."}, "notes": ["Our DFT code projects the states on free atoms' orbitals, made orthogonal by Löwdin's method, and our own script averages over energy, so counts and shares are approximate.", "A shell's centre is the mean energy of the middle 80% of its filled states, over all its element's atoms, and its marks are the means around their 10% and 90% points. Its count includes its share of the bonds, so a formally empty shell has one too.", "Energies are from the valence-band top, and states are counted down to −12 eV. A shell may have gaps between its marks, so its centre is a mean and needn't be a level. Weight in a distant band can pull a mark far out, and the centre too.", "The shares of the highest filled and the lowest empty state are means over any states that are degenerate with them. Those within 0.3 eV can differ, since a flatter band nearby can outweigh that state.", "The rest of the states lies in shells that aren't named, such as most elements' outer s, or in no orbital, as between the atoms.", "The remaining notes are on the crystal's structure and ground state.", "In a crystal of molecules, the gap in r²SCAN+rVV10 was typically 35 to 45% narrower than by G₀W₀ in our tests."], "caution": "Some of these results are doubtful; see the notes after them.", "structure": {"cell": {"a": 6.76, "b": 9.688, "c": 8.101, "beta": 99.53}, "sites": [["C", "2a", 0.0391, 0, 0.1071], ["C", "2a", 0.1698, 0.4901, 0.8457], ["C", "2a", 0.1687, 0.4786, 0.6569], ["C", "2a", 0.2464, 0.6274, 0.1085], ["C", "2a", 0.2889, 0.6109, 0.9289], ["C", "2a", 0.3147, 0.4003, 0.2478], ["C", "2a", 0.3695, 0.8587, 0.5672], ["C", "2a", 0.438, 0.3146, 0.3471], ["C", "2a", 0.4425, 0.085, 0.7028], ["H", "2a", 0.0982, 0.8984, 0.0853], ["H", "2a", 0.1198, 0.6545, 0.5321], ["H", "2a", 0.1425, 0.0536, 0.203], ["H", "2a", 0.1154, 0.3757, 0.6173], ["H", "2a", 0.1669, 0.3686, 0.1866], ["H", "2a", 0.1848, 0.0293, 0.5455], ["H", "2a", 0.2462, 0.3973, 0.9015], ["H", "2a", 0.2878, 0.7306, 0.1548], ["H", "2a", 0.3225, 0.4885, 0.6324], ["O", "2a", 0.0409, 0.5765, 0.5625], ["O", "2a", 0.2516, 0.787, 0.47], ["O", "2a", 0.3899, 0.2026, 0.7258], ["N", "2a", 0.324, 0.9923, 0.6028], ["N", "2a", 0.3709, 0.5332, 0.2231], ["S", "2a", 0.0199, 0.102, 0.9124], ["F", "2a", 0.2347, 0.7329, 0.8466], ["F", "2a", 0.3855, 0.1837, 0.3679], ["F", "2a", 0.4891, 0.5951, 0.9269]], "relaxed_in": "r²SCAN+rVV10", "starting_structure": "a measured one from the Crystallography Open Database"}, "values": {"filled_shells": {"C 2p": {"electrons_per_atom": 2.4, "centre_eV": -5.74, "lower_mark_eV": -9.8, "upper_mark_eV": -1.9}, "H 1s": {"electrons_per_atom": 0.6, "centre_eV": -5.83, "lower_mark_eV": -10.1, "upper_mark_eV": -2.2}, "O 2p": {"electrons_per_atom": 4.7, "centre_eV": -3.26, "lower_mark_eV": -7.3, "upper_mark_eV": -0.8}, "N 2p": {"electrons_per_atom": 3.4, "centre_eV": -5.83, "lower_mark_eV": -10.8, "upper_mark_eV": -0.9}, "S 3p": {"electrons_per_atom": 4.0, "centre_eV": -2.05, "lower_mark_eV": -5.9, "upper_mark_eV": -0.1}, "F 2p": {"electrons_per_atom": 5.3, "centre_eV": -5.82, "lower_mark_eV": -9.2, "upper_mark_eV": -3.5}}, "shares_within_0.3_eV_of_the_valence_band_top_percent": {"S 3p": 36, "C 2p": 24, "O 2p": 15, "N 2p": 14, "F 2p": 6, "H 1s": 3, "the rest": 2}, "shares_within_0.3_eV_of_the_conduction_band_bottom_percent": {"C 2p": 64, "N 2p": 16, "O 2p": 12, "S 3p": 1, "H 1s": 1, "F 2p": 1, "the rest": 5}, "shares_of_the_highest_filled_state_percent": {"S 3p": 50, "C 2p": 16, "O 2p": 12, "N 2p": 12, "H 1s": 4, "F 2p": 3, "the rest": 2}, "shares_of_the_lowest_empty_state_percent": {"C 2p": 63, "N 2p": 16, "O 2p": 11, "S 3p": 2, "F 2p": 1, "H 1s": 1, "the rest": 6}}, "ground_state": {"method": "r²SCAN+rVV10", "program": "our DFT code", "energy_above_hull_meV_per_atom": 269, "magnetic_order": "none"}, "notes_on_the_results": {"notes": ["What a shell has below the lowest energy that is counted, as in the 2s bands of N, O and F, is left out, so its count can be short. That limit may run through a band here, so the marks and centres of H 1s and N 2p may depend on it.", "The remaining notes are on the crystal's structure and ground state.", "Its volume ends 5% smaller than in the measured structure from which it began. The calculation leaves out thermal and zero-point expansion."]}, "run_times": {"this_property": ["Our DFT code, r²SCAN+rVV10 single point with density of states (54 atoms, 48 k-points, 378-point k-mesh for the density of states): 2.6 min on 16 vCPUs (AMD EPYC)."]}}